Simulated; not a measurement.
{"formula": "TlBr", "space_group": "Pm-3m", "property": "optical phonons", "units": {"highest phonon at Γ with LO–TO splitting": "cm⁻¹", "LO phonon at Γ": "cm⁻¹", "highest phonon at Γ without LO–TO splitting": "cm⁻¹", "TO phonon at Γ": "cm⁻¹"}, "notes": ["The starting structure is a measured one from the Crystallography Open Database, with 2 atoms in the primitive cell.", "A method without structure_from relaxed the crystal itself. Its time sums all of its runs on this crystal, with any search of magnetic orders. A method with structure_from starts from that ground state, whose runs its time leaves out, and so does one with relaxed_again_from, which then relaxes the crystal by its own method. Runs on elements and free atoms, which many crystals share, are mostly left out too. Machines differ, so like runs' times can differ severalfold. K-points are counted before symmetry."], "calculated": {"learned potentials": [{"method": "PET-MAD, harmonic, on a structure that the potential relaxed and DFT didn't", "program": "the learned potential PET-MAD", "relaxed_again_from": "r²SCAN+rVV10", "calculation": "harmonic phonons in a learned potential", "caution": "Some of these results are doubtful; see the notes after them.", "values": {"highest phonon at Γ without LO–TO splitting": 31.3, "TO phonon at Γ": 31.3}, "vCPU_hours": 0.032, "longest_run": "phonopy, phonon spectrum and thermal properties from given force constants (2 atoms): 2 s on 4 vCPUs (AMD EPYC)", "notes_on_the_results": {"notes": ["Stability: there are imaginary modes at 1 of the 14 wavevectors that were calculated.", "With every imaginary mode, which is 0.1% of all, taken as a real one of the same size, the sums over the zone give a mean frequency of 47 cm⁻¹, a zero-point energy of 8.8 meV per atom, and at 298 K an entropy of 64.3 and a heat capacity of 24.8 J/(K·mol of atoms)."]}}, {"method": "PET-OMAD, harmonic, on a structure that the potential relaxed and DFT didn't", "program": "the learned potential PET-OMAD", "relaxed_again_from": "r²SCAN+rVV10", "calculation": "harmonic phonons in a learned potential", "values": {"highest phonon at Γ without LO–TO splitting": 39.4, "TO phonon at Γ": 39.4}, "vCPU_hours": 0.026, "longest_run": "phonopy, phonon spectrum and thermal properties from given force constants (2 atoms): 2 s on 4 vCPUs (AMD EPYC)"}, {"method": "PET-OMat, harmonic, on a structure that the potential relaxed and DFT didn't", "program": "the learned potential PET-OMat", "relaxed_again_from": "r²SCAN+rVV10", "calculation": "harmonic phonons in a learned potential", "qualified_as": {"highest phonon at Γ without LO–TO splitting": "too near zero to be told from an imaginary frequency", "TO phonon at Γ": "too near zero to be told from an imaginary frequency"}, "caution": "Some of these results are doubtful; see the notes after them.", "values": {"highest phonon at Γ without LO–TO splitting": 14.8, "TO phonon at Γ": 14.8}, "vCPU_hours": 0.024, "longest_run": "phonopy, phonon spectrum and thermal properties from given force constants (2 atoms): 2 s on 4 vCPUs (AMD EPYC)", "notes_on_the_results": {"notes": ["Stability: there are imaginary modes at 3 of the 14 wavevectors that were calculated.", "With every imaginary mode, which is 2.6% of all, taken as a real one of the same size, the sums over the zone give a mean frequency of 42 cm⁻¹, a zero-point energy of 7.9 meV per atom, and at 298 K an entropy of 69.8 and a heat capacity of 24.8 J/(K·mol of atoms)."]}}], "the local density approximation": [{"method": "LDA", "program": "our DFT code", "structure_from": "LDA", "calculation": "the dielectric response", "caution": "Some of these results are doubtful; see the notes after them.", "values": {"highest phonon at Γ with LO–TO splitting": 113, "LO phonon at Γ": 113}, "vCPU_hours": 0.019, "longest_run": "Our DFT code, LDA DFPT Γ-point phonons, permittivity and Born charges with their ground state (2 atoms, 500 k-points, 1,152-point non-uniform k-mesh for the field's response in a reduced basis): 17 s on 4 vCPUs (Intel Xeon)", "notes_on_the_results": {"notes": ["In LDA, whose gaps are usually too narrow, the least direct gap is only 1.36 eV, so ε∞, which screens the LO–TO splitting, may be too large."]}}, {"method": "LDA", "program": "our DFT code", "structure_from": "LDA", "calculation": "lattice dynamics at Γ", "values": {"highest phonon at Γ without LO–TO splitting": 47.1, "TO phonon at Γ": 47.1}, "vCPU_hours": 0.012, "longest_run": "Our DFT code, LDA DFPT Γ-point phonons with their ground state (2 atoms, 1,458 k-points): 7 s on 4 vCPUs (Intel Xeon)"}], "GGAs": [{"method": "AM05", "program": "VASP 6.6.1", "structure_from": "AM05", "calculation": "lattice dynamics at Γ", "values": {"highest phonon at Γ without LO–TO splitting": 22.9, "TO phonon at Γ": 22.9}}, {"method": "BLYP", "program": "our DFT code", "structure_from": "BLYP", "calculation": "the dielectric response", "caution": "Some of these results are doubtful; see the notes after them.", "values": {"highest phonon at Γ with LO–TO splitting": 90.3, "LO phonon at Γ": 90.3}, "vCPU_hours": 0.017, "longest_run": "Our DFT code, BLYP DFPT Γ-point phonons, permittivity and Born charges with their ground state (2 atoms, 256 k-points, 256-point k-mesh for the field's response in a reduced basis): 15 s on 4 vCPUs (Intel Xeon)", "notes_on_the_results": {"notes": ["A vibration at Γ is imaginary, at 27i cm⁻¹, so in BLYP the crystal would distort, unless zero-point motion or heat holds it."]}}, {"method": "BLYP", "program": "our DFT code", "structure_from": "BLYP", "calculation": "lattice dynamics at Γ", "qualified_as": {"highest phonon at Γ without LO–TO splitting": "negative for an imaginary frequency, so the structure is unstable in this method", "TO phonon at Γ": "negative for an imaginary frequency, so the structure is unstable in this method"}, "notes": ["An imaginary frequency means that in BLYP the crystal would distort along that vibration."], "values": {"highest phonon at Γ without LO–TO splitting": -27.4, "TO phonon at Γ": -27.4}, "vCPU_hours": 0.0033, "longest_run": "Our DFT code, BLYP DFPT Γ-point phonons with their ground state (2 atoms, 256 k-points): 3 s on 4 vCPUs (Intel Xeon)"}, {"method": "PBE", "program": "our DFT code", "structure_from": "PBE", "calculation": "the dielectric response", "values": {"highest phonon at Γ with LO–TO splitting": 99.3, "LO phonon at Γ": 99.3}, "vCPU_hours": 0.018, "longest_run": "Our DFT code, PBE DFPT Γ-point phonons, permittivity and Born charges with their ground state (2 atoms, 256 k-points, 256-point k-mesh for the field's response in a reduced basis): 11 s on 4 vCPUs (Intel Xeon)"}, {"method": "PBE", "program": "our DFT code", "structure_from": "PBE", "calculation": "lattice dynamics at Γ", "qualified_as": {"highest phonon at Γ without LO–TO splitting": "too near zero to be told from an imaginary frequency", "TO phonon at Γ": "too near zero to be told from an imaginary frequency"}, "caution": "Some of these results are doubtful; see the notes after them.", "values": {"highest phonon at Γ without LO–TO splitting": 16.7, "TO phonon at Γ": 16.7}, "vCPU_hours": 0.0022, "longest_run": "Our DFT code, PBE DFPT Γ-point phonons with their ground state (2 atoms, 256 k-points): 2 s on 4 vCPUs (Intel Xeon)", "notes_on_the_results": {"notes": ["The lowest frequency is too near zero to tell whether the crystal would distort, since for such a vibration a real one under 20 cm⁻¹ can't be told from an imaginary one."]}}, {"method": "PBEsol", "program": "our DFT code", "structure_from": "PBEsol", "calculation": "the dielectric response", "values": {"highest phonon at Γ with LO–TO splitting": 108, "LO phonon at Γ": 108}, "vCPU_hours": 0.02, "longest_run": "Our DFT code, PBEsol DFPT Γ-point phonons, permittivity and Born charges with their ground state (2 atoms, 256 k-points, 600-point non-uniform k-mesh for the field's response in a reduced basis): 12 s on 4 vCPUs (Intel Xeon)"}, {"method": "PBEsol", "program": "our DFT code", "structure_from": "PBEsol", "calculation": "lattice dynamics at Γ", "values": {"highest phonon at Γ without LO–TO splitting": 38.3, "TO phonon at Γ": 38.3}, "vCPU_hours": 0.0022, "longest_run": "Our DFT code, PBEsol DFPT Γ-point phonons with their ground state (2 atoms, 256 k-points): 2 s on 4 vCPUs (Intel Xeon)"}, {"method": "revPBE", "program": "our DFT code", "structure_from": "revPBE", "calculation": "the dielectric response", "caution": "Some of these results are doubtful; see the notes after them.", "values": {"highest phonon at Γ with LO–TO splitting": 92.3, "LO phonon at Γ": 92.3}, "vCPU_hours": 0.017, "longest_run": "Our DFT code, revPBE DFPT Γ-point phonons, permittivity and Born charges with their ground state (2 atoms, 256 k-points, 256-point k-mesh for the field's response in a reduced basis): 15 s on 4 vCPUs (Intel Xeon)", "notes_on_the_results": {"notes": ["A vibration at Γ is imaginary, at 25i cm⁻¹, so in revPBE the crystal would distort, unless zero-point motion or heat holds it."]}}, {"method": "revPBE", "program": "our DFT code", "structure_from": "revPBE", "calculation": "lattice dynamics at Γ", "qualified_as": {"highest phonon at Γ without LO–TO splitting": "negative for an imaginary frequency, so the structure is unstable in this method", "TO phonon at Γ": "negative for an imaginary frequency, so the structure is unstable in this method"}, "notes": ["An imaginary frequency means that in revPBE the crystal would distort along that vibration."], "values": {"highest phonon at Γ without LO–TO splitting": -24.7, "TO phonon at Γ": -24.7}, "vCPU_hours": 0.0033, "longest_run": "Our DFT code, revPBE DFPT Γ-point phonons with their ground state (2 atoms, 256 k-points): 3 s on 4 vCPUs (Intel Xeon)"}, {"method": "RPBE", "program": "our DFT code", "structure_from": "RPBE", "calculation": "the dielectric response", "caution": "Some of these results are doubtful; see the notes after them.", "values": {"highest phonon at Γ with LO–TO splitting": 89.9, "LO phonon at Γ": 89.9}, "vCPU_hours": 0.018, "longest_run": "Our DFT code, RPBE DFPT Γ-point phonons, permittivity and Born charges with their ground state (2 atoms, 256 k-points, 256-point k-mesh for the field's response in a reduced basis): 16 s on 4 vCPUs (Intel Xeon)", "notes_on_the_results": {"notes": ["A vibration at Γ is imaginary, at 30i cm⁻¹, so in RPBE the crystal would distort, unless zero-point motion or heat holds it."]}}, {"method": "RPBE", "program": "our DFT code", "structure_from": "RPBE", "calculation": "lattice dynamics at Γ", "qualified_as": {"highest phonon at Γ without LO–TO splitting": "negative for an imaginary frequency, so the structure is unstable in this method", "TO phonon at Γ": "negative for an imaginary frequency, so the structure is unstable in this method"}, "notes": ["An imaginary frequency means that in RPBE the crystal would distort along that vibration."], "values": {"highest phonon at Γ without LO–TO splitting": -29.6, "TO phonon at Γ": -29.6}, "vCPU_hours": 0.0033, "longest_run": "Our DFT code, RPBE DFPT Γ-point phonons with their ground state (2 atoms, 256 k-points): 3 s on 4 vCPUs (Intel Xeon)"}], "GGAs with dispersion forces": [{"method": "BEEF-vdW", "program": "VASP 6.6.1", "structure_from": "BEEF-vdW", "calculation": "lattice dynamics at Γ", "values": {"highest phonon at Γ without LO–TO splitting": 24.1, "TO phonon at Γ": 24.1}}, {"method": "optB86b-vdW", "program": "VASP 6.6.1", "structure_from": "optB86b-vdW", "calculation": "lattice dynamics at Γ", "values": {"highest phonon at Γ without LO–TO splitting": 43.6, "TO phonon at Γ": 43.6}}, {"method": "optB88-vdW", "program": "VASP 6.6.1", "structure_from": "optB88-vdW", "calculation": "lattice dynamics at Γ", "values": {"highest phonon at Γ without LO–TO splitting": 41.3, "TO phonon at Γ": 41.3}}, {"method": "rev-vdW-DF2", "program": "VASP 6.6.1", "structure_from": "rev-vdW-DF2", "calculation": "lattice dynamics at Γ", "values": {"highest phonon at Γ without LO–TO splitting": 41.3, "TO phonon at Γ": 41.3}}, {"method": "rVV10", "program": "VASP 6.6.1", "structure_from": "rVV10", "calculation": "lattice dynamics at Γ", "values": {"highest phonon at Γ without LO–TO splitting": 45.0, "TO phonon at Γ": 45.0}}, {"method": "vdW-DF-cx", "program": "VASP 6.6.1", "structure_from": "vdW-DF-cx", "calculation": "lattice dynamics at Γ", "values": {"highest phonon at Γ without LO–TO splitting": 46.3, "TO phonon at Γ": 46.3}}, {"method": "vdW-DF2", "program": "VASP 6.6.1", "structure_from": "vdW-DF2", "calculation": "lattice dynamics at Γ", "values": {"highest phonon at Γ without LO–TO splitting": 31.1, "TO phonon at Γ": 31.1}}, {"method": "vdW-DF3-opt2", "program": "VASP 6.6.1", "structure_from": "vdW-DF3-opt2", "calculation": "lattice dynamics at Γ", "values": {"highest phonon at Γ without LO–TO splitting": 43.5, "TO phonon at Γ": 43.5}}], "meta-GGAs": [{"method": "LAK", "program": "VASP 6.6.1", "structure_from": "LAK", "calculation": "lattice dynamics at Γ", "values": {"highest phonon at Γ without LO–TO splitting": 33.0, "TO phonon at Γ": 33.0}}, {"method": "MS2", "program": "VASP 6.6.1", "structure_from": "MS2", "calculation": "lattice dynamics at Γ", "values": {"highest phonon at Γ without LO–TO splitting": 37.6, "TO phonon at Γ": 37.6}}, {"method": "OFR2", "program": "VASP 6.6.1", "structure_from": "OFR2", "calculation": "lattice dynamics at Γ", "values": {"highest phonon at Γ without LO–TO splitting": 38.1, "TO phonon at Γ": 38.1}}, {"method": "revTPSS", "program": "VASP 6.6.1", "structure_from": "revTPSS", "calculation": "lattice dynamics at Γ", "values": {"highest phonon at Γ without LO–TO splitting": 45.1, "TO phonon at Γ": 45.1}}, {"method": "r²SCAN", "program": "our DFT code", "structure_from": "r²SCAN", "calculation": "the dielectric response", "values": {"highest phonon at Γ with LO–TO splitting": 109, "LO phonon at Γ": 109}, "vCPU_hours": 0.04, "longest_run": "Our DFT code, r²SCAN DFPT Γ-point phonons, permittivity and Born charges with their ground state (2 atoms, 256 k-points, 256-point k-mesh for the field's response in a reduced basis): 21 s on 4 vCPUs (Intel Xeon)"}, {"method": "r²SCAN", "program": "our DFT code", "structure_from": "r²SCAN", "calculation": "lattice dynamics at Γ", "values": {"highest phonon at Γ without LO–TO splitting": 33.4, "TO phonon at Γ": 33.4}, "vCPU_hours": 0.0078, "longest_run": "Our DFT code, r²SCAN DFPT Γ-point phonons with their ground state (2 atoms, 256 k-points): 7 s on 4 vCPUs (Intel Xeon)"}, {"method": "r²SCAN+D3", "program": "our DFT code", "structure_from": "r²SCAN+D3", "calculation": "the dielectric response", "values": {"highest phonon at Γ with LO–TO splitting": 112, "LO phonon at Γ": 112}, "vCPU_hours": 0.034, "longest_run": "Our DFT code, r²SCAN+D3 DFPT Γ-point phonons, permittivity and Born charges with their ground state (2 atoms, 256 k-points, 256-point k-mesh for the field's response in a reduced basis): 19 s on 4 vCPUs (Intel Xeon)"}, {"method": "r²SCAN+D3", "program": "our DFT code", "structure_from": "r²SCAN+D3", "calculation": "lattice dynamics at Γ", "values": {"highest phonon at Γ without LO–TO splitting": 40.6, "TO phonon at Γ": 40.6}, "vCPU_hours": 0.0056, "longest_run": "Our DFT code, r²SCAN+D3 DFPT Γ-point phonons with their ground state (2 atoms, 256 k-points): 5 s on 4 vCPUs (Intel Xeon)"}, {"method": "r²SCAN+D4", "program": "our DFT code", "structure_from": "r²SCAN+D4", "calculation": "the dielectric response", "values": {"highest phonon at Γ with LO–TO splitting": 109, "LO phonon at Γ": 109}, "vCPU_hours": 0.022, "longest_run": "Our DFT code, r²SCAN DFPT permittivity and Born charges with their ground state (2 atoms, 256 k-points, 256-point k-mesh for the field's response in a reduced basis): 17 s on 4 vCPUs (Intel Xeon)"}, {"method": "r²SCAN+D4", "program": "our DFT code", "structure_from": "r²SCAN+D4", "calculation": "lattice dynamics at Γ", "values": {"highest phonon at Γ without LO–TO splitting": 34.6, "TO phonon at Γ": 34.6}, "vCPU_hours": 0.0033, "longest_run": "Our DFT code, r²SCAN+D4 finite-difference Γ-point phonons with their ground state (2 atoms, 256 k-points): 3 s on 4 vCPUs (Intel Xeon)"}, {"method": "r²SCAN+rVV10", "program": "our DFT code", "structure_from": "r²SCAN+rVV10", "calculation": "the dielectric response", "values": {"highest phonon at Γ with LO–TO splitting": 114, "LO phonon at Γ": 114}, "vCPU_hours": 0.032, "longest_run": "Our DFT code, r²SCAN DFPT permittivity and Born charges with their ground state (2 atoms, 256 k-points, 256-point k-mesh for the field's response in a reduced basis): 18 s on 4 vCPUs (Intel Xeon)"}, {"method": "r²SCAN+rVV10", "program": "VASP 6.6.1", "structure_from": "r²SCAN+rVV10", "calculation": "the dielectric response", "notes": ["VASP calculated the response to a field from finite fields, and the vibrations at Γ from displacements in r²SCAN+rVV10, for the crystal as our DFT code relaxed it."], "values": {"highest phonon at Γ with LO–TO splitting": 114, "LO phonon at Γ": 114}}, {"method": "r²SCAN+rVV10", "program": "our DFT code", "structure_from": "r²SCAN+rVV10", "calculation": "lattice dynamics at Γ", "values": {"highest phonon at Γ without LO–TO splitting": 44.8, "TO phonon at Γ": 44.8}, "vCPU_hours": 0.012, "longest_run": "Our DFT code, r²SCAN+rVV10 finite-difference Γ-point phonons with their ground state (2 atoms, 256 k-points): 11 s on 4 vCPUs (Intel Xeon)"}, {"method": "r²SCAN-L", "program": "VASP 6.6.1", "structure_from": "r²SCAN-L", "calculation": "lattice dynamics at Γ", "values": {"highest phonon at Γ without LO–TO splitting": 35.6, "TO phonon at Γ": 35.6}}, {"method": "SCAN", "program": "VASP 6.6.1", "structure_from": "SCAN", "calculation": "lattice dynamics at Γ", "values": {"highest phonon at Γ without LO–TO splitting": 32.8, "TO phonon at Γ": 32.8}}], "hybrid functionals": [{"method": "B3LYP", "program": "our DFT code", "structure_from": "B3LYP", "calculation": "the dielectric response", "caution": "Some of these results are doubtful; see the notes after them.", "values": {"highest phonon at Γ with LO–TO splitting": 96.9, "LO phonon at Γ": 96.9}, "vCPU_hours": 0.53, "longest_run": "Our DFT code, B3LYP DFPT permittivity and Born charges with their ground state (2 atoms, 256 k-points): 56 s on 16 vCPUs (Intel Xeon)", "notes_on_the_results": {"notes": ["A vibration at Γ is imaginary, at 21i cm⁻¹, so in B3LYP the crystal would distort, unless zero-point motion or heat holds it."]}}, {"method": "B3LYP", "program": "our DFT code", "structure_from": "B3LYP", "calculation": "lattice dynamics at Γ", "qualified_as": {"highest phonon at Γ without LO–TO splitting": "negative for an imaginary frequency, so the structure is unstable in this method", "TO phonon at Γ": "negative for an imaginary frequency, so the structure is unstable in this method"}, "notes": ["An imaginary frequency means that in B3LYP the crystal would distort along that vibration."], "values": {"highest phonon at Γ without LO–TO splitting": -21.5, "TO phonon at Γ": -21.5}, "vCPU_hours": 0.23, "longest_run": "Our DFT code, B3LYP DFPT Γ-point phonons with their ground state (2 atoms, 256 k-points): 51 s on 16 vCPUs (Intel Xeon)"}, {"method": "HSE06", "program": "our DFT code", "structure_from": "HSE06", "calculation": "the dielectric response", "values": {"highest phonon at Γ with LO–TO splitting": 104, "LO phonon at Γ": 104}, "vCPU_hours": 0.64, "longest_run": "Our DFT code, HSE06 DFPT Γ-point phonons with their ground state (2 atoms, 256 k-points): 83 s on 16 vCPUs (Intel Xeon)"}, {"method": "HSE06", "program": "our DFT code", "structure_from": "HSE06", "calculation": "lattice dynamics at Γ", "qualified_as": {"highest phonon at Γ without LO–TO splitting": "too near zero to be told from an imaginary frequency", "TO phonon at Γ": "too near zero to be told from an imaginary frequency"}, "values": {"highest phonon at Γ without LO–TO splitting": 19.7, "TO phonon at Γ": 19.7}, "vCPU_hours": 0.37, "longest_run": "Our DFT code, HSE06 DFPT Γ-point phonons with their ground state (2 atoms, 256 k-points): 83 s on 16 vCPUs (Intel Xeon)"}, {"method": "HSE06+D3", "program": "our DFT code", "structure_from": "HSE06+D3", "calculation": "the dielectric response", "values": {"highest phonon at Γ with LO–TO splitting": 115, "LO phonon at Γ": 115}, "vCPU_hours": 0.52, "longest_run": "Our DFT code, HSE06+D3 DFPT Γ-point phonons with their ground state (2 atoms, 256 k-points): 62 s on 16 vCPUs (Intel Xeon)"}, {"method": "HSE06+D3", "program": "our DFT code", "structure_from": "HSE06+D3", "calculation": "lattice dynamics at Γ", "values": {"highest phonon at Γ without LO–TO splitting": 44.3, "TO phonon at Γ": 44.3}, "vCPU_hours": 0.28, "longest_run": "Our DFT code, HSE06+D3 DFPT Γ-point phonons with their ground state (2 atoms, 256 k-points): 62 s on 16 vCPUs (Intel Xeon)"}, {"method": "HSEsol", "program": "our DFT code", "structure_from": "HSEsol", "calculation": "the dielectric response", "values": {"highest phonon at Γ with LO–TO splitting": 111, "LO phonon at Γ": 111}, "vCPU_hours": 0.39, "longest_run": "Our DFT code, HSEsol DFPT permittivity and Born charges with their ground state (2 atoms, 5×5×5 k-mesh, 6×6×6 k-mesh for the field's response in a reduced basis, 3×3×3 k-mesh for the exact exchange in that response): 59 s on 16 vCPUs (Intel Xeon)"}, {"method": "HSEsol", "program": "our DFT code", "structure_from": "HSEsol", "calculation": "lattice dynamics at Γ", "values": {"highest phonon at Γ without LO–TO splitting": 35.7, "TO phonon at Γ": 35.7}, "vCPU_hours": 0.1, "longest_run": "Our DFT code, HSEsol DFPT Γ-point phonons with their ground state (2 atoms, 256 k-points): 23 s on 16 vCPUs (Intel Xeon)"}, {"method": "PBE0", "program": "our DFT code", "structure_from": "PBE0", "calculation": "the dielectric response", "values": {"highest phonon at Γ with LO–TO splitting": 106, "LO phonon at Γ": 106}, "vCPU_hours": 0.43, "longest_run": "Our DFT code, PBE0 DFPT Γ-point phonons with their ground state (2 atoms, 256 k-points): 68 s on 16 vCPUs (Intel Xeon)"}, {"method": "PBE0", "program": "our DFT code", "structure_from": "PBE0", "calculation": "lattice dynamics at Γ", "values": {"highest phonon at Γ without LO–TO splitting": 23.0, "TO phonon at Γ": 23.0}, "vCPU_hours": 0.3, "longest_run": "Our DFT code, PBE0 DFPT Γ-point phonons with their ground state (2 atoms, 256 k-points): 68 s on 16 vCPUs (Intel Xeon)"}, {"method": "r²SCAN0", "program": "our DFT code", "structure_from": "r²SCAN0", "calculation": "the dielectric response", "values": {"highest phonon at Γ with LO–TO splitting": 111, "LO phonon at Γ": 111}, "vCPU_hours": 0.47, "longest_run": "Our DFT code, r²SCAN0 DFPT permittivity and Born charges with their ground state (2 atoms, 5×5×5 k-mesh): 36 s on 16 vCPUs (Intel Xeon)"}, {"method": "r²SCAN0", "program": "our DFT code", "structure_from": "r²SCAN0", "calculation": "lattice dynamics at Γ", "values": {"highest phonon at Γ without LO–TO splitting": 32.2, "TO phonon at Γ": 32.2}, "vCPU_hours": 0.15, "longest_run": "Our DFT code, r²SCAN0 DFPT Γ-point phonons with their ground state (2 atoms, 256 k-points): 33 s on 16 vCPUs (Intel Xeon)"}, {"method": "r²SCANh", "program": "our DFT code", "structure_from": "r²SCANh", "calculation": "the dielectric response", "caution": "Some of these results are doubtful; see the notes after them.", "values": {"highest phonon at Γ with LO–TO splitting": 110, "LO phonon at Γ": 110}, "vCPU_hours": 0.35, "longest_run": "Our DFT code, r²SCANh DFPT Γ-point phonons with their ground state (2 atoms, 256 k-points): 32 s on 16 vCPUs (Intel Xeon)", "notes_on_the_results": {"notes": ["The field's k-mesh was a little too coarse. So the response is corrected by two thirds of the change that r²SCAN shows from that mesh to a converged one, since HSE06's electronic permittivity changed by about that share in our tests."]}}, {"method": "r²SCANh", "program": "our DFT code", "structure_from": "r²SCANh", "calculation": "lattice dynamics at Γ", "values": {"highest phonon at Γ without LO–TO splitting": 33.0, "TO phonon at Γ": 33.0}, "vCPU_hours": 0.14, "longest_run": "Our DFT code, r²SCANh DFPT Γ-point phonons with their ground state (2 atoms, 256 k-points): 32 s on 16 vCPUs (Intel Xeon)"}]}}